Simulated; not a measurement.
{"formula": "ScRuPdGa", "space_group": "F-43m", "property": "surface energy and work function", "of": {"face": "(1 1 1)", "terminations": ["Pd, with Ga at 0.90 Å beneath it as cut", "Sc, with Ru at 0.90 Å beneath it as cut"]}, "method": {"name": "r²SCAN on a slab", "program": "dft", "known_error": "In our r²SCAN tests, work functions were 0.2 eV too low on average and up to 0.7 (37 faces of 16 crystals), and five elements' mean surface energies within 21% of measurement; compounds' are untested."}, "notes": ["The surface stress is rough: in our test on one face of a metal, it went from 0.8 to 1.9 N/m with the mesh and the thickness.", "The cut breaks 17.8 Ru–Pd (3.12 Å), 17.8 Sc–Ga (3.12 Å), 17.8 Sc–Pd (2.70 Å), 5.9 Pd–Ga (2.70 Å), 5.9 Ru–Ga (2.70 Å) and 5.9 Sc–Ru (2.70 Å) bonds per nm², for the two new faces together.", "The slab's two sides differ, so its energy and stress are their means, and any pair of numbers is in the order of the terminations.", "The slab is bare and stoichiometric. A learned potential (PET-OMat) chose its cut and starting positions, from which r²SCAN relaxed it, with its middle held. A reconstruction may have been missed, and no other thickness was tried."], "structure": {"cell": {"a": 6.231}, "sites": [["Sc", "4a", 0, 0, 0], ["Ru", "4c", 0.25, 0.25, 0.25], ["Pd", "4d", 0.75, 0.75, 0.75], ["Ga", "4b", 0.5, 0.5, 0.5]], "relaxed_in": "r²SCAN", "starting_structure": "a calculated one from the Open Quantum Materials Database", "slab": {"atoms": 16, "thickness_A": 14.4, "surface_cell": {"a": 4.41, "b": 4.41, "gamma": 120.0}}}, "values": {"mean_surface_energy_J_per_m2": 1.93, "work_function_eV": [4.52, 2.66], "mean_tensile_surface_stress_averaged_over_directions_N_per_m": 2.8, "outer_atoms_move_out_from_slab_middle_A": [{"Pd": -0.23}, {"Sc": -0.03}]}, "ground_state": {"method": "r²SCAN", "program": "dft", "energy_above_hull_meV_per_atom": 0, "magnetic_order": "none"}, "notes_on_the_results": {"notes": ["Another cut of this face gives 1.99 J/m², as the mean of its two sides."]}, "run_times": {"this_property": ["The learned potential PET-OMat, first guess at the structure, which DFT may not use (4 atoms): 9 s on 4 vCPUs (AMD EPYC).", "The learned potential PET-OMat, screening and relaxations of candidate slabs, 3 runs (at most 112 atoms): from 25 s (1 face) to 72 s (8 faces) on 16 vCPUs (AMD EPYC), summing to 2.0 min.", "r²SCAN relaxation in a fixed cell, 5 runs (cell with vacuum): from 13 s (16 atoms, 81 k-points, 4 steps) to 56 s (40 atoms, 36 k-points, 5 steps) on 16 vCPUs (AMD EPYC), summing to 3.2 min.", "r²SCAN single point, 6 runs: from 15 s (16 atoms, 169 k-points, cell with vacuum) to 69 s (32 atoms, 104 k-points, cell with vacuum) on 16 vCPUs (AMD EPYC), summing to 4.8 min.", "r²SCAN single point, 4 runs: from 45 s (4 atoms, 3,211 k-points) to 98 s (4 atoms, 3,510 k-points) on 4 vCPUs (AMD EPYC), summing to 4.3 min.", "Together these used 3.0 vCPU-hours.", "These runs were for 5 cuts of its faces together."]}}